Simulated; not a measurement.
{"formula": "Ti3Ta3Ge4", "space_group": "Amm2", "property": "optical response and colour of a metal", "method": {"name": "r²SCAN", "program": "dft", "known_error": "In our tests on 21 metals, its reflectance near 633 nm missed the measured one by 4 percentage points in the median, but by 19 to 28 in copper, TiN and AuAl₂, and in an earlier test by 38 in VN."}, "notes": ["The spectrum is that of independent particles, without local fields or spin–orbit coupling. The free electrons' damping isn't calculated, but taken as 0.1 eV. The transitions between bands are smeared by 0.1 eV, and their lifetimes, which would smooth peaks and dips, are left out.", "A reflectance is a flat surface's at normal incidence, and the colour is that of its mirror reflection in daylight. They and ε are means over polarisations. The film is free-standing and has that mean ε, and the sunlight is AM1.5G. The sphere is far smaller than the wavelength, and a value for a range is a mean over photon energy.", "The lowest plasmon is taken as the first energy at which ε₁ rises through zero with an ε₂ under 2, or under 5 if that zero is sharp. The strongest peak of energy loss can lie far higher. Over 8 eV ε₁ often grazes zero, so the plasmon can be many eV wide, and another zero could have counted. Its energy hasn't been tested against measurement."], "structure": {"cell": {"a": 3.498, "b": 9.564, "c": 9.636}, "sites": [["Ti", "2a", 0, 0, 0], ["Ti", "4d", 0, 0.1698, 0.3303], ["Ta", "2a", 0, 0, 0.6594], ["Ta", "4e", 0.5, 0.2484, 0.5818], ["Ge", "2b", 0.5, 0, 0.1973], ["Ge", "2b", 0.5, 0, 0.4569], ["Ge", "4e", 0.5, 0.1328, 0.8342]], "relaxed_in": "r²SCAN", "starting_structure": "a calculated one from the Alexandria database"}, "values": {"unscreened_plasma_energy_of_free_electrons_eV": 2.91, "least_unscreened_plasma_energy_over_polarisations_eV": 2.75, "polarisation_of_plasmon_and_onset": "along a", "lowest_plasmon_eV": 19.69, "interband_onset_eV": null, "reflectance_percent": {"450 nm": 46, "550 nm": 49, "633 nm": 51, "650 nm": 52}, "permittivity_at_633_nm": {"ε1": 2.4, "ε2": 19}, "interband_ε2": {"0.5 eV": 65, "0.75 eV": 49, "1 eV": 39, "1.25 eV": 31, "1.5 eV": 26, "2 eV": 19, "3 eV": 15, "5 eV": 11}, "colour_CIELAB": {"L*": 76, "a*": 1, "b*": 3, "C*": 3}, "sunlight_absorbed_by_an_opaque_piece_percent": 45, "daylight_through_a_10_nm_film_percent": 25, "width_of_hyperbolic_range_eV": 0.0, "absorption_of_a_small_sphere_in_water_um2_per_um3": {"400 to 700 nm": 14, "700 to 1350 nm": 4.9}, "mean_interband_ε2_from_800_to_2500_nm": 40}, "ground_state": {"method": "r²SCAN", "program": "dft", "energy_above_hull_meV_per_atom": 0, "magnetic_order": "none"}, "notes_on_the_results": {"notes": ["The free electrons' plasma energy is 2.91 eV (3.1 along a, 2.9 along b and 2.8 along c). The plasmon is given for light polarised along a, where the crystal conducts best. That polarisation's ε₁ first rises through zero at 0.64 eV, but with an ε₂ of 42 that is too damped to count as a plasmon. The lowest zero that is sharp, or has little loss, is the plasmon at 19.69 eV.", "Up to 8 eV, the mean ε₂ of the transitions between bands has a local peak of 13 at 6.2 eV. For light polarised along a, the ε₂ of the transitions between bands is already over 1 at 0.3 eV, the lowest energy that is looked at, so no onset is given. A clear window, in which it stays under 1 just above the plasmon, is looked for only where the plasmon lies under 5 eV.", "At 633 nm, depending on the polarisation, it reflects 48% along a, 52% along b and 52% along c, a contrast of 4 points.", "The absorption of a small sphere of it in water has no strong, clear peak between 0.5 and 5 eV, but rises to 39 μm² per μm³ by 5 eV. The sphere's plasmon needs ε₁ near −3.5 and a small ε₂.", "From 0.91 eV to 1.93 eV, ε₁ is negative for one polarisation and positive for another, and that is the widest of several such stretches. But to count as hyperbolic it has to be larger in size than ε₂ in both, and no such range is 0.05 eV wide. Within that stretch it comes nearest at 1.64 eV, where ε is 5.0 + 22i along a, −1.0 + 25i along b and −2.7 + 25i along c."]}, "run_times": {"this_property": ["r²SCAN single point with independent-particle optics (10 atoms, 400 k-points, 200-point k-mesh for the optics, 147 bands, k·p interpolation between the k-points): 2.0 min on 4 vCPUs (AMD EPYC)."]}}